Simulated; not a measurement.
{"formula": "Sr2PtBi2", "space_group": "C2/m", "property": "magnetic ground state among collinear orders", "method": {"name": "r²SCAN+rVV10", "program": "dft", "known_error": "On metals with no moment on V to Ni or in an f shell in our tests, it told rightly whether a magnet has a net moment or is an antiferromagnet in 4 of 7, gave moments to 7 of 18 that have no magnetic order, and made weak magnets' moments several times too large. Its competing phases and elements may have used any of our builds. Put on one zero, their energies agreed within 0.13 meV per atom in nine of ten, but about one magnetic run in fifty ended in another state."}, "notes": ["The moments are spins alone, and a site's is that within a sphere whose radius is about 0.4 of its atom's shortest bond.", "A label such as Bi2 counts that element's sites, in the structure's order.", "The values with spin–orbit coupling rest on a further run, with no atom moved and the spins started along c. All the others leave it out.", "The polarisation is averaged over about 0.1 eV."], "caution": "Some of these results are doubtful; see the notes after them.", "structure": {"cell": {"a": 11.762, "b": 4.796, "c": 12.106, "beta": 118.44}, "sites": [["Sr", "4i", 0.0029, 0, 0.3353], ["Sr", "4i", 0.183, 0, 0.1237], ["Pt", "4i", 0.2765, 0, 0.6605], ["Bi", "4i", 0.3402, 0, 0.4502], ["Bi", "4i", 0.4764, 0, 0.1267]], "relaxed_in": "r²SCAN+rVV10", "starting_structure": "a calculated one from the Alexandria database"}, "values": {"magnetic_order": "ferromagnetic", "kind_of_order_is_decided_in_this_method": false, "net_moment_μB_per_formula_unit": 0.28, "magnetisation_T": 0.022, "site_moments_μB": {"Bi2": 0.06}, "spin_polarisation_at_fermi_level_percent": 26, "with_spin_orbit": {"net_spin_moment_μB_per_formula_unit": 0.23}, "without_it_on_the_same_k_points": {"net_spin_moment_μB_per_formula_unit": 0.29}, "list_of_orders": [{"order": "parallel spins", "energy_meV_per_magnetic_atom": 0}, {"order": "no moments", "energy_meV_per_magnetic_atom": 8.3}]}, "ground_state": {"method": "r²SCAN+rVV10", "program": "dft", "energy_above_hull_meV_per_atom": 51}, "notes_on_the_results": {"notes": ["By their coarse meshes of k-points, the list's energies can be several meV off.", "The magnetic order is undecided, since a rougher run with opposed spins, which are slight within the atomic spheres, ended near or below parallel spins and wasn't followed up. The values are for the lowest of the other states. DFT often gives a metal weak moments that the real one lacks, so this one's may not be real.", "No state is clearly lower than this one, of those found from seven collinear starts. The list's distances and energies, per magnetic atom, are from rougher runs with fewer k-points, on the structure relaxed from parallel spins. With the full k-points, and relaxed only where that promised a gain, the best other state lies 9.5 meV per magnetic atom higher. Most of the moment lies outside the spheres of the atoms that count as magnetic, so these energies aren't couplings between those atoms' spins. One rougher run, whose opposed spins are slight within the atomic spheres, ended 0.6 meV per magnetic atom below parallel spins, and isn't counted among the other states. So parallel spins may lead by less or not at all. The atoms that count as magnetic here are half of the Bi."]}}